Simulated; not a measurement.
{"formula": "SrCaAg2Cl6", "space_group": "R3", "property": "effective masses", "method": {"name": "r²SCAN+rVV10 without spin–orbit coupling or phonons, as the bare bands' conductivity masses, averaged over each edge's carriers at 300 K", "program": "The DFT code and BoltzTraP2 26.3.1", "known_error": "In our tests against HSE06 with spin–orbit coupling, r²SCAN's mean masses were 8% off for the electrons of 12 semiconductors and 13% off for the holes of nine, which were mostly too light."}, "notes": ["A carrier's mass is the harmonic mean over directions.", "The distance to the next band is the least at one k-point, among the states within 0.1 eV of the edge.", "Coordinates of k are in the reciprocal axes of the conventional cell.", "The remaining notes are on the crystal's structure and ground state.", "r²SCAN+rVV10 puts Cu's and Ag's filled d levels too high, so such a compound's gap is typically 1 to 2 eV too narrow, and can close."], "values": {"electron_mass_mₑ": 0.43, "electron_masses_by_direction_mₑ": {"in the ab plane": 0.44, "along c": 0.42}, "electron_density_of_states_mass_mₑ": 0.43, "effective_density_of_conduction_states_at_300_K_per_cm3": 7e+18, "conduction_bottom_at": "Γ", "distance_to_the_next_conduction_band_eV": 2.19, "hole_mass_mₑ": 1.7, "hole_masses_by_direction_mₑ": {"in the ab plane": 2.0, "along c": 1.3}, "hole_density_of_states_mass_mₑ": 8.5, "effective_density_of_valence_states_at_300_K_per_cm3": 6.2e+20, "valence_top_at": "zone-boundary point k = (0, 0.5, 1)", "distance_to_the_next_valence_band_eV": 0.0}, "structure": {"cell": {"a": 6.932, "c": 18.966}, "sites": [["Ag", "3a", 0, 0, 0], ["Ag", "3a", 0, 0, 0.4943], ["Sr", "3a", 0, 0, 0.1947], ["Ca", "3a", 0, 0, 0.6906], ["Cl", "9b", 0.0213, 0.3125, 0.5971], ["Cl", "9b", 0.0146, 0.6657, 0.7611]], "relaxed_in": "r²SCAN+rVV10", "starting_structure": "a calculated one from the Alexandria database"}, "ground_state": {"method": "r²SCAN+rVV10", "program": "dft", "energy_above_hull_meV_per_atom": 46, "magnetic_order": "none"}, "notes_on_the_results": {"notes": ["The valence band comes within 0.02 eV of its top at Γ too."]}, "run_times": {"this_property": ["r²SCAN+rVV10 single point with band energies, 3 runs (10 atoms, 50 k-points): from 7 s (bands at 14 k-points) to 20 s (bands at 40 k-points) on 4 vCPUs, summing to 37 s.", "r²SCAN+rVV10 single point with band energies, 4 runs (10 atoms, 50 k-points): from 10 s (bands at 283 k-points) to 32 s (bands at 320 k-points) on 16 vCPUs, summing to 73 s.", "BoltzTraP2, band interpolation and Boltzmann transport (10 atoms, 3 bands, 569 irreducible k-points): 17 s on 4 vCPUs (Intel Xeon).", "Together these used 23 vCPU-minutes."]}}